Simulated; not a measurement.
{"formula": "TaSbO5", "space_group": "C2/c", "property": "lattice thermal conductivity", "of": {"temperature_K": 600}, "method": {"name": "the phonons' Boltzmann equation with three-phonon, four-phonon and isotope scattering, and wave-like tunnelling between branches, on forces from r²SCAN", "program": "The DFT code, phono3py 4.13 and FourPhonon 1.3, with our own scripts for the force constants", "known_error": "In our tests near 300 K, some in PBEsol, crystals that were too anharmonic for this method or had imaginary modes came out at 0.3 to 4 times the measured value."}, "notes": ["The crystal is taken as perfectly ordered, and any mixing of its elements on one kind of site, as in a solid solution, would usually lower the conductivity, and greatly if their masses differ widely.", "An element's sites are numbered in the order in which the structure lists them.", "Wavevectors q are in the reciprocal axes of the conventional cell.", "The values leave out spin–orbit coupling.", "The remaining notes are on the crystal's structure and ground state.", "In a wide-gap oxide of Ti, V, Nb, Ta, Mo or W, the gap in r²SCAN is typically 0 to 15% below the measured edge of absorption, by our tests."], "caution": "Some of these results are doubtful; see the notes after them.", "values": {"conductivity_W_per_m_K": null}, "structure": {"cell": {"a": 8.423, "b": 6.19, "c": 7.207, "beta": 115}, "sites": [["Ta", "4e", 0, 0.4673, 0.25], ["Sb", "4a", 0, 0, 0], ["O", "4e", 0, 0.1252, 0.25], ["O", "8f", 0.0129, 0.313, 0.9568], ["O", "8f", 0.2483, 0.4683, 0.3666]], "relaxed_in": "r²SCAN", "starting_structure": "a calculated one from the Alexandria database"}, "ground_state": {"method": "r²SCAN", "program": "dft", "energy_above_hull_meV_per_atom": 13, "magnetic_order": "none"}, "notes_on_the_results": {"notes": ["The conductivity isn't settled, since at 600 K the calculated widths of its phonons are on average 11.0% of their frequencies, and we trust this perturbation theory only up to 8%. The fitted force constants give no imaginary phonon.", "The solution itself came to 3.06 W/(m K), as a mean over directions. That and the figures below may be far off, and count as no values. In our tests, crystals that were too anharmonic mostly came out at 0.4 to 0.9 times their measured conductivities, but CuI at 4 times. The force constants were fitted to the forces in 100 randomly displaced supercells, with Born charges found by perturbation theory with r²SCAN.", "By direction, the solution came to 4.61 W/(m K) along a, 2.14 along b and 1.66 along c, and its principal values are 1.66, 2.14 and 5.38. The lowest lies 2° from c.", "The heat capacity is 3.09 MJ/(m³ K). In displacements as large as classical thermal motion's, the cubic forces are 18% of the harmonic ones. The strongest bonds set that figure, which says little of a loosely held atom. Over all the modes, most of which carry little heat, the phonons' widths are on average 11.0% of their frequencies. Four-phonon collisions make 26% of the scattering of those that carry the heat.", "Half of the heat is carried by phonons below 112 cm⁻¹, and nine tenths below 432, in a spectrum that reaches 991 and whose widest gap runs from 453 to 509. Half is carried by free paths of over 4.0 nm, in modes that hold 1.4% of the heat capacity. Half is carried by phonons that are faster than 4.2 km/s, and half by those that live longer than 0.86 ps. These medians follow whichever modes still carry the heat, so more scattering can raise them. Those figures are of the mean over directions. In the worst one, half of the heat is carried by modes that hold 4.8% of the heat capacity, and the carriers' velocities have a median component that way of 1.8 km/s, and their lifetimes a median of 0.33 ps. In the best, those are 0.76%, 4.7 km/s and 1.1 ps.", "By frequency, in steps of 100 cm⁻¹ from zero, the shares of the heat are 42, 32, 9, 5, 1, 2, 1 and 3%, with 4% above 800. By branch, counted from the lowest at each wavevector, the first 6 carry 5, 20, 27, 3, 3 and 4%, and the other 36 together 38%.", "These are the 8 modes with the largest shares of the heat on this mesh of 630 wavevectors, each with its number of equivalent wavevectors, its frequency, speed and lifetime, and their joint share: branch 2 at q = (0, 1/9, 1/7), ×4, 40 cm⁻¹, 7.2 km/s, 6.4 ps, 3.9%; branch 2 at q = (1/5, 1/9, 0), ×4, 53 cm⁻¹, 6.6 km/s, 5.9 ps, 3.3%; branch 3 at q = (1/5, 0, −1/7), ×2, 59 cm⁻¹, 9.0 km/s, 4.3 ps, 2.8%; branch 3 at q = (0, 1/9, 0), ×2, 47 cm⁻¹, 7.7 km/s, 7.6 ps, 2.6%; branch 2 at q = (0, 0, 1/7), ×2, 35 cm⁻¹, 7.4 km/s, 6.0 ps, 2.4%; branch 3 at q = (1/5, 1/9, 0), ×4, 88 cm⁻¹, 8.6 km/s, 1.9 ps, 1.8%; branch 2 at q = (1/5, 0, 0), ×2, 26 cm⁻¹, 2.8 km/s, 26 ps, 1.7%; branch 3 at q = (1/5, 0, 0), ×2, 86 cm⁻¹, 9.1 km/s, 2.0 ps, 1.4%. The modes nearest Γ also stand for the longer waves that the mesh misses, so their shares, and those of the lowest frequencies, depend on the mesh. The four-phonon rates are sampled at random, so the lifetime and share of a mode that is scattered mostly that way can be far off.", "It would be 31% higher without four-phonon scattering, the same with one isotope of each element, and the same by relaxation times, which treat every collision as resisting the flow. Tunnelling between modes gives 36% of it, or 1.1 W/(m K), which is left out of the shares of the heat above. Our own correction for the longest sound waves, which phono3py's mesh samples poorly, gives 6% of the conductivity. In grains of 100 nm, whose walls scatter every phonon, it is 2.84 W/(m K), or 93% as much. That includes 1.1 W/(m K) of tunnelling, which was calculated again with the walls' scattering added to the modes' widths. Of the heat in those grains, tunnelling aside, half is carried below 124 cm⁻¹ and nine tenths below 545, and the lowest three branches carry 46%. With tunnelling, the conductivity within such a grain is 4.25 W/(m K) along a, 1.96 along b and 1.63 along c. Tunnelling isn't calculated again for the mean values without four-phonon scattering and with one isotope of each element, but is held at 1.1 W/(m K).", "By the fitted force constants, the lowest optical mode at Γ is 102 cm⁻¹, with 98% of its kinetic energy on O (51% on O3 and 39% on O2); and the lowest mode of the waves that double the cell, at q = (1, 0, 1/2), is 52 cm⁻¹, with 78% of its kinetic energy on Ta and 14% on O (11% on O2). A mode can be low because its atoms are heavy, so these shares needn't show which atom is held most loosely.", "At 600 K its phonons are strongly damped. Heat then also shifts their frequencies, which is left out, and can change the value by a third or more.", "A separate calculation of its harmonic spectrum, by frozen waves, found no imaginary mode at its own wavevectors.", "The remaining notes are on the crystal's structure and ground state.", "The crystal lies 13 meV per atom above another structure of this formula, one from our own calculations in space group Cc."]}, "run_times": {"this_property": ["Drawing of randomly displaced supercells: 2 s on 4 vCPUs (AMD EPYC).", "r²SCAN single point, 46 runs: from 11 s (42 atoms, 4 k-points) to 38 s (70 atoms, 4 k-points) on 4 vCPUs (AMD EPYC), summing to 17 min.", "r²SCAN single point, 58 runs: from 9 s (56 atoms, 2×2×2 k-mesh) to 19 s (70 atoms, 12 k-points) on 16 vCPUs, summing to 11 min.", "r²SCAN DFPT permittivity and Born charges with their ground state (14 atoms, 60 k-points, further k-points of its own for the field's response): 13 s on 16 vCPUs (AMD EPYC).", "phono3py and FourPhonon, phonon Boltzmann transport with three-phonon scattering and randomly sampled four-phonon processes, after a fit of force constants to given forces (14 atoms, 630 three-phonon q-points): 6.4 min on 16 vCPUs (AMD EPYC).", "Together these used 5.9 vCPU-hours."]}}